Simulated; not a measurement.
{"formula": "KIO4", "space_group": "I4_1/a", "property": "relaxed structure and ground state", "method": {"name": "LDA", "program": "dft", "in_general": "The crystal is relaxed with density functional theory in a plane-wave PAW code, using LDA, the local density approximation, with spin. DFT starts from a learned potential's guess (PET-MAD or PET-OMat) where that lies near the starting structure, and from the starting structure too where the guess goes far. A few collinear magnetic orders are tried wherever a moment survives, and the relaxation keeps the starting symmetry unless such an order lowers it. All this is at 0 K, for perfectly ordered crystals, without zero-point energy, spin–orbit coupling, a Hubbard U or long-range dispersion forces.", "caveats": ["Its PAW files were made for PBE, and in tests two programs' LDA formation energies typically differed by 0.01 eV per atom, and by 0.02 in oxides."]}, "structure": {"origin_choice": 2, "cell": {"a": 5.601, "c": 11.924}, "sites": [["K", "4a", 0, 0.25, 0.125], ["I", "4b", 0, 0.25, 0.625], ["O", "16f", 0.1454, 0.0299, 0.7079]], "relaxed_in": "LDA", "starting_structure": "a calculated one from the Materials Project", "before_relaxation": {"space_group": "I4_1/a", "origin_choice": 2, "cell": {"a": 5.732, "c": 12.448}, "sites": [["K", "4a", 0, 0.25, 0.125], ["I", "4b", 0, 0.25, 0.625], ["O", "16f", 0.1337, 0.0309, 0.7048]]}}, "values": {"volume_Å3_per_atom": 15.59, "density_g_per_cm3": 4.08, "formation_energy_eV_per_atom": -0.926, "band_gap_eV": 2.27, "least_direct_gap_eV": 2.27, "magnetic_order": "none"}, "notes_on_the_results": {"notes": ["Relaxed KIO₄: space group I4_1/a, 12 atoms in the primitive cell, 15.59 Å³ per atom, 4.08 g/cm³", "Neighbours: K has 8 O (4 at 2.66 and 4 at 2.72 Å) [KO₈ triangular dodecahedron]. I has 4 O at 1.78 Å [IO₄ tetrahedron]. O has 1 I at 1.78 Å and 2 K at 2.66 and 2.72 Å.", "Formation energy: −0.926 eV per atom, from bcc K (space group Im-3m), solid I₂ (space group Cmce) and O₂ molecules.", "Magnetism: no moments survive from a start with parallel spins.", "Band gap (LDA): 2.27 eV, direct, at Γ. The valence bands are as high at a point near k = (0.11, 0.12, 0), to within 0.01 eV. Here k is in the reciprocal axes of the conventional cell."]}, "run_times": {"this_calculation": ["LDA single point, 2 runs (12 atoms): 4 s (200 k-points) and 13 s (4×4×4 k-mesh, spin-polarised) on 4 vCPUs (Intel Xeon).", "LDA relaxation (12 atoms, 4×4×4 k-mesh, 7 steps): 27 s on 4 vCPUs (Intel Xeon).", "LDA single point with band energies, 2 runs (12 atoms, 4×4×4 k-mesh): 4 s (bands at 13 k-points) and 7 s (bands at 50 k-points) on 4 vCPUs (Intel Xeon).", "Together these used 3.7 vCPU-minutes."]}}